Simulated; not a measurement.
{"formula": "NaAuIn2", "space_group": "Cmcm", "property": "electric field gradients and quadrupole couplings", "method": {"name": "r²SCAN", "program": "dft", "known_error": "These runs use's own PAW data, which differ from the ground state's."}, "notes": ["The gradients are for atoms at rest. Vzz is the tensor's principal value of largest size. A coupling is the size of eQVzz/h, for the isotope's tabulated quadrupole moment Q (Stone, IAEA, INDC(NDS)-0833, 2021).", "Spin–orbit coupling is left out, which can move the gradients at and beside Au and In. In our tests it moved some heavy elements' by next to nothing, and Bi's in Bi₂Se₃ by over half."], "caution": "Some of these results are doubtful; see the notes after them.", "structure": {"cell": {"a": 4.487, "b": 10.437, "c": 7.905}, "sites": [["Na", "4c", 0, 0.0692, 0.25], ["Au", "4c", 0, 0.7837, 0.25], ["In", "8f", 0, 0.3605, 0.0522]], "relaxed_in": "r²SCAN", "starting_structure": "a calculated one from the Materials Project"}, "values": {"sites": {"Na": {"Vzz_1e21_V_per_m2": 0.86, "asymmetry": 0.73, "isotope": "23Na", "quadrupole_coupling_size_MHz": 2.16, "highest_NQR_line_MHz": 1.17}, "Au": {"Vzz_1e21_V_per_m2": 15.6, "asymmetry": 0.01, "Vzz_axis": "along b (towards a neighbouring Na)", "isotope": "197Au", "quadrupole_coupling_size_MHz": 206, "highest_NQR_line_MHz": 103}, "In": {"Vzz_1e21_V_per_m2": -4.74, "asymmetry": 0.57, "isotope": "115In", "quadrupole_coupling_size_MHz": 88.5, "highest_NQR_line_MHz": 14.3}}}, "ground_state": {"method": "r²SCAN", "program": "dft", "energy_above_hull_meV_per_atom": 0, "magnetic_order": "none"}, "notes_on_the_results": {"notes": ["By Löwdin's projections in the DFT code, Au's d orbitals hold 9.66 electrons, and dxy + dx²−y² − (dxz + dyz)/2 − dz² is −0.07, with z along the axis of Vzz. These counts move charge from anions to cations, so they compare only between sites with like neighbours, and to about 0.03 electron. A positive imbalance makes Vzz more positive, but uneven p orbitals, which aren't counted, often outweigh it.", "The gradient at Au is less sure than the known error says. Those of linear gold(I) were 11 to 38% too small, and those of square-planar gold(III) up to 1.9 mm/s off, most of all where the measured one is near zero.", "At Na and In, a coarser mesh of k-points may change the gradient by up to a quarter, or by 0.04 × 10²¹ V/m² where it is small."]}, "run_times": {"this_property": ["r²SCAN single point with electric field gradients (8 atoms, 2,240 k-points): 2.5 min on 4 vCPUs (Intel Xeon).", "r²SCAN single point with electric field gradients on a coarser k-mesh as a check (8 atoms, 1,024 k-points): 47 s on 4 vCPUs (Intel Xeon).", "r²SCAN single point (8 atoms, 540 k-points): 18 s on 4 vCPUs (AMD EPYC).", "Together these used 14 vCPU-minutes."]}}